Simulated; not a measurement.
{"formula": "GaSb", "space_group": "F-43m", "property": "a dopant's or impurity's charge states, levels and formation energy", "of": {"defect": "Cu on Ga's site"}, "series": ["Guests on Ga's site in GaSb (F-43m)", "Cu on Ga's site in different crystals"], "results": {"r²SCAN+rVV10": {"method": {"name": "r²SCAN+rVV10 supercell at one k-point, searched from several starting structures in PBEsol, corrected for its size, and set against HSE06's band edges, with the energies of the states that are stable or nearly so from a larger supercell of 128 atoms at four k-points", "program": "VASP 6.6.1 for the supercells and the alignment of the band edges, and our DFT code for the host's permittivities, gap in HSE06 and competing phases, with our own scripts for the search, the relaxations and the size correction", "known_error": "As it's run here, against 45 measured levels of 3d metals on a site (19 in Si or Ge), this method was 0.21 eV off on average, or 17% of the gap (101% at worst), and mostly too high, where guessing mid-gap is 24% off. Any that it didn't find in the gap (8) count as at its edge. That missed our pass mark, since it often mistook the change from one guest to another. As it's run here, 30 levels of 3d metals were 0.19 eV from measured ones on average, or 22% of their mean depth, and mostly too high. Any that it didn't find in the gap (1) count as at its edge. The tests of the method as it's run here weren't blind: the calculation, and our rules for which values count, were refined after results on those cases had been seen, though nothing was fitted to them. With earlier builds and no larger supercell, a blind test passed our mark on 28 levels of Ti to Cu, nearly all in tetrahedral semiconductors, whose depths were 0.18 eV from measured ones on average (21% of the mean depth), though both in gaps of over 3.5 eV were 0.8 eV too high. Formation energies were checked only for 8 interstitial 3d metals in Si, and were 0.43 eV (16%) from measured ones on average, and mostly too low.", "formation_energies": "They are VASP's, all raised by 0.04 eV, which is our DFT code's difference from it on single points at a charge of −2, each with its own elements. That is because VASP's PAW files here are lighter."}, "values": {"host_band_gap_in_HSE06_eV": 0.88, "stable_charges": [0, -1, -2], "further_charges_may_be_stable": true, "transition_levels": [{"charges": "0/-1", "above_valence_band_eV": 0.14, "below_conduction_band_eV": 0.74, "kind": "probably a shallow acceptor"}, {"charges": "-1/-2", "above_valence_band_eV": 0.29, "below_conduction_band_eV": 0.59}], "formation_energy_with_fermi_level_at_valence_band_top_eV": {"0": 1.16, "-1": 1.29, "-2": 1.58}, "formation_energy_with_fermi_level_in_mid_gap_eV": 0.7, "growth_for_these_energies": {"favours_the_defect": "most", "chemical_potentials_from_elements_at_0_K_eV": {"Cu": -0.02, "Ga": -0.42}, "in_equilibrium_with": ["elemental Sb", "solid Cu₅Ga (structure by analogy)"]}, "unpaired_electrons": {"0": 0, "-1": 1, "-2": 0}}, "bader_charges": {"method": "Bader's partition of r²SCAN+rVV10's density in our DFT code, on VASP's structures and spins, in units of e. They are usually much smaller than formal charges.", "by_the_cell's_charge": {"0": {"guest": -0.04, "atom_that_it_replaces": 0.37, "nearest_neighbours": [{"element": "Sb", "count": 4, "mean_charge": -0.24, "in_the_perfect_crystal": -0.37}]}, "−1": {"guest": -0.04, "atom_that_it_replaces": 0.37, "nearest_neighbours": [{"element": "Sb", "count": 4, "mean_charge": -0.28, "in_the_perfect_crystal": -0.37}]}, "−2": {"guest": -0.06, "atom_that_it_replaces": 0.37, "nearest_neighbours": [{"element": "Sb", "count": 4, "mean_charge": -0.3, "in_the_perfect_crystal": -0.37}]}}}, "second_code": {"method": "Our DFT code repeated the stable states in r²SCAN+rVV10 as single points on VASP's structures and spins, with its own PAW files and its own energies of the elements. It then searched each for a lower electronic state, with the spin free and the atoms held. The structures, the band edges, any change in a larger supercell and any hydrogen-like estimate are taken from the first calculation, so those aren't checked.", "levels_above_valence_band": {"(0/−1)": {"VASP_eV": 0.14, "dft_eV": 0.13, "difference_as_percent_of_the_gap": -0.3}, "(−1/−2)": {"VASP_eV": 0.29, "dft_eV": 0.29, "difference_as_percent_of_the_gap": 0.5}}, "formation_energy_from_the_elements_in_mid_gap": {"VASP_eV": 1.06, "dft_eV": 1.1, "difference_as_percent": 3.6}, "search_by_charge": {"0": "It found no state more than 0.05 eV lower.", "−1": "It found no state more than 0.05 eV lower.", "−2": "It found no state more than 0.05 eV lower."}}}, "HSE06": {"method": {"name": "HSE06 supercell at one k-point, with the atoms relaxed from where r²SCAN+rVV10 left them after a search in PBEsol, and corrected for its size, with r²SCAN+rVV10's changes of energy in a larger supercell of 128 atoms at four k-points", "program": "Our DFT code, after the semilocal runs in VASP 6.6.1, with our own scripts for the search, the relaxations and the size correction", "known_error": "As it's run here, against 45 measured levels of 3d metals on a site (19 in Si or Ge), this method was 0.18 eV off on average, or 16% of the gap (101% at worst), where guessing mid-gap is 24% off. Any that it didn't find in the gap (7) count as at its edge. That missed our pass mark, since it often mistook the change from one guest to another. As it's run here, 30 levels of 3d metals were 0.18 eV from measured ones on average, or 21% of their mean depth. Any that it didn't find in the gap (5) count as at its edge. The tests of the method as it's run here weren't blind: the calculation, and our rules for which values count, were refined after results on those cases had been seen, though nothing was fitted to them."}, "values": {"host_band_gap_eV": 0.88, "stable_charges": [0, -1, -2], "further_charges_may_be_stable": true, "transition_levels": [{"charges": "0/-1", "above_valence_band_eV": 0.15, "below_conduction_band_eV": 0.73, "doubt": "Its hole may be widely spread, which in so small a cell makes it too deep"}, {"charges": "-1/-2", "above_valence_band_eV": 0.33, "below_conduction_band_eV": 0.55, "doubt": "Its hole may be widely spread, which in so small a cell makes it too deep"}]}}, "DD-RSH-CAM": {"method": {"name": "DD-RSH-CAM supercell at one k-point, with the atoms relaxed from where r²SCAN+rVV10 left them after a search in PBEsol, and corrected for its size, with r²SCAN+rVV10's changes of energy in a larger supercell of 128 atoms at four k-points", "program": "Our DFT code, after the semilocal runs in VASP 6.6.1, with our own scripts for the search, the relaxations and the size correction", "known_error": "As it's run here, against 42 measured levels of 3d metals on a site (19 in Si or Ge), this method was 0.23 eV off on average, or 19% of the gap (89% at worst), where guessing mid-gap is 24% off. Any that it didn't find in the gap (7) count as at its edge. That missed our pass mark, since it often mistook the change from one guest to another. It gave no value for 3 more. As it's run here, 27 levels of 3d metals were 0.44 eV from measured ones on average, or 51% of their mean depth. We count that as a miss. Any that it didn't find in the gap (7) count as at its edge. It gave no value for 3 more, which may be the harder ones. The tests of the method as it's run here weren't blind: the calculation, and our rules for which values count, were refined after results on those cases had been seen, though nothing was fitted to them."}, "values": {"host_band_gap_eV": 1.01, "stable_charges": [0, -1, -2], "further_charges_may_be_stable": true, "transition_levels": [{"charges": "0/-1", "above_valence_band_eV": 0.19, "doubt": "Its hole may be widely spread, which in so small a cell makes it too deep"}, {"charges": "-1/-2", "above_valence_band_eV": 0.36, "below_conduction_band_eV": 0.65, "doubt": "Its hole may be widely spread, which in so small a cell makes it too deep"}]}}}, "formation_energy_from_the_elements_in_mid_gap": {"about": "The guest comes from its element at 0 K, and any atom that it replaces returns to its own, so no compound limits their chemical potentials. The Fermi level is in the middle of HSE06's gap, and each method has its own lowest charge there. The elements have r²SCAN's structures and magnetic orders in each method, but for weak moments and moves worth under 0.05 eV, and any change that r²SCAN found in a larger supercell is added in each. Unless it's noted otherwise, the r²SCAN and rev-vdW-DF2 values are VASP's, shifted by our DFT code's difference from it on single points in r²SCAN. The HSE06 value comes from the same code and supercells as its levels, with no dispersion forces. The rev-vdW-DF2 value comes from single points in VASP on r²SCAN's structures and spins, at each charge within 0.5 eV of the lowest in r²SCAN. HSE06's and rev-vdW-DF2's formation energies haven't been checked against measurements.", "r²SCAN+rVV10": {"program": "VASP, shifted towards our DFT code", "charge": -2, "energy_eV": 1.1}, "HSE06": {"program": "our DFT code", "charge": -2, "energy_eV": 0.98, "by_charge_with_fermi_level_at_valence_band_top_eV": {"0": 1.37, "−1": 1.52, "−2": 1.85}}, "rev-vdW-DF2": {"program": "VASP, shifted towards our DFT code", "charge": -2, "energy_eV": 0.83}, "agreement": {"on_the_sign": "they agree", "spread_eV": 0.27, "spread_as_percent_of_the_mean_size": 28}}, "explaining_quantities": {"about": "These are for the first supercell, and the charges that came out stable, except those whose energy is only an estimate. Each functional relaxes from the last one's structure, and stops once it's predicted to gain under 8 meV more (16 in r²SCAN, after its first step), so distances may be a few hundredths of an Å off its own minimum, or still the last one's. One k-point can split bonds that should be equal, by as much as 6% for a soft centre in a narrow gap, and so a splitting of that size doesn't show a real distortion. A guest's move off its site may be false too. Orbitals are Kohn–Sham ones at the supercell's one k-point, which misses the band edges, and count from that functional's own valence-band top with no correction for the cell's charge, so they aren't transition levels. The nearest atoms needn't all be bonded.", "host_band_edges_on_r²SCAN+rVV10's_structure_with_the_mean_potentials_aligned": {"r²SCAN+rVV10": {"valence_band_top_eV": 0.0, "conduction_band_bottom_eV": 0.5}, "HSE06": {"valence_band_top_eV": -0.2, "conduction_band_bottom_eV": 0.67}}, "host_static_permittivity_in_r²SCAN_principal_values": [16.3, 16.3, 16.3], "r²SCAN+rVV10": {"moments_and_shares": "within VASP's atomic spheres", "nearest_atoms_of_the_replaced_atom_Å": {"Sb": [2.64, 2.64, 2.64, 2.64]}, "by_charge": {"0": {"no_atom_moved_in_this_functional": true, "nearest_atoms_Å": {"Sb": [2.47, 2.47, 2.52, 2.52]}, "guest_off_its_site_Å": 0.04, "largest_move_of_a_host_atom_Å": 0.2, "the_cell's_moment_μB": 0, "highest_filled_orbital": {"eV": -0.39, "percent_on_the_guest": 18}, "lowest_empty_orbital": {"eV": 0.16, "percent_on_the_guest": 10}}, "-1": {"nearest_atoms_Å": {"Sb": [2.5, 2.5, 2.52, 2.52]}, "guest_off_its_site_Å": 0.05, "largest_move_of_a_host_atom_Å": 0.18, "the_cell's_moment_μB": 1, "moment_on_the_guest_μB": 0.08, "highest_filled_orbital": {"eV": 0.07, "percent_on_the_guest": 10}, "lowest_empty_orbital": {"eV": 0.21, "percent_on_the_guest": 13}}, "-2": {"no_atom_moved_in_this_functional": true, "nearest_atoms_Å": {"Sb": [2.48, 2.48, 2.49, 2.49]}, "guest_off_its_site_Å": 0.05, "largest_move_of_a_host_atom_Å": 0.2, "the_cell's_moment_μB": 0, "highest_filled_orbital": {"eV": 0.12, "percent_on_the_guest": 13}, "lowest_empty_orbital": {"eV": 1.25, "percent_on_the_guest": 0}}}}, "HSE06": {"moments_and_shares": "Hirshfeld's and Voronoi's, in our DFT code", "nearest_atoms_of_the_replaced_atom_Å": {"Sb": [2.64, 2.64, 2.64, 2.64]}, "by_charge": {"0": {"nearest_atoms_Å": {"Sb": [2.5, 2.5, 2.55, 2.55]}, "guest_off_its_site_Å": 0.04, "largest_move_of_a_host_atom_Å": 0.17, "the_cell's_moment_μB": 0, "highest_filled_orbital": {"eV": -0.45, "percent_on_the_guest": 11}, "lowest_empty_orbital": {"eV": 0.27, "percent_on_the_guest": 7}}, "-1": {"nearest_atoms_Å": {"Sb": [2.51, 2.51, 2.54, 2.54]}, "guest_off_its_site_Å": 0.04, "largest_move_of_a_host_atom_Å": 0.17, "the_cell's_moment_μB": 1, "moment_on_the_guest_μB": 0.1, "highest_filled_orbital": {"eV": -0.01, "percent_on_the_guest": 5}, "lowest_empty_orbital": {"eV": 0.34, "percent_on_the_guest": 10}}, "-2": {"nearest_atoms_Å": {"Sb": [2.51, 2.51, 2.51, 2.51]}, "guest_off_its_site_Å": 0.05, "largest_move_of_a_host_atom_Å": 0.17, "the_cell's_moment_μB": 0, "highest_filled_orbital": {"eV": 0.05, "percent_on_the_guest": 8}, "lowest_empty_orbital": {"eV": 1.66, "percent_on_the_guest": 0}}}}, "DD-RSH-CAM": {"moments_and_shares": "Hirshfeld's and Voronoi's, in our DFT code", "nearest_atoms_of_the_replaced_atom_Å": {"Sb": [2.64, 2.64, 2.64, 2.64]}, "by_charge": {"0": {"nearest_atoms_Å": {"Sb": [2.5, 2.51, 2.55, 2.55]}, "guest_off_its_site_Å": 0.05, "largest_move_of_a_host_atom_Å": 0.18, "the_cell's_moment_μB": 0, "highest_filled_orbital": {"eV": -0.42, "percent_on_the_guest": 9}, "lowest_empty_orbital": {"eV": 0.33, "percent_on_the_guest": 6}}, "-1": {"nearest_atoms_Å": {"Sb": [2.51, 2.51, 2.54, 2.54]}, "guest_off_its_site_Å": 0.06, "largest_move_of_a_host_atom_Å": 0.17, "the_cell's_moment_μB": 1, "moment_on_the_guest_μB": 0.07, "highest_filled_orbital": {"eV": 0.01, "percent_on_the_guest": 4}, "lowest_empty_orbital": {"eV": 0.38, "percent_on_the_guest": 8}}, "-2": {"nearest_atoms_Å": {"Sb": [2.52, 2.52, 2.52, 2.52]}, "guest_off_its_site_Å": 0.06, "largest_move_of_a_host_atom_Å": 0.17, "the_cell's_moment_μB": 0, "highest_filled_orbital": {"eV": 0.07, "percent_on_the_guest": 6}, "lowest_empty_orbital": {"eV": 1.66, "percent_on_the_guest": 0}}}}}, "structure": {"host": {"relaxed_in": "r²SCAN+rVV10", "relaxed_by": "our DFT code", "cell": {"a": 6.105}, "sites": [["Ga", "4a", 0, 0, 0], ["Sb", "4c", 0.25, 0.25, 0.25]], "starting_structure": "a calculated one from the Materials Project"}, "defect_in_r²SCAN+rVV10": {"supercell_vectors_Å": [[9.157, 0.0, -9.157], [0.0, 9.157, -9.157], [9.157, 9.157, 0.0]], "the_16_nearest_atoms_from_the_guest_by_charge_Å": {"0": [["Sb", 1.42, 1.44, 1.43], ["Sb", -1.42, 1.45, -1.42], ["Sb", 1.46, -1.46, -1.44], ["Sb", -1.44, -1.46, 1.46], ["Ga", -3.03, -2.99, 0.05], ["Ga", -3.01, 0.11, -3.01], ["Ga", 0.05, -2.99, -3.03], ["Ga", 3.04, -2.98, -0.02], ["Ga", 3.02, 0.04, -3.01], ["Ga", -3.01, 0.04, 3.02], ["Ga", -0.03, -2.99, 3.05], ["Ga", 3.02, 0.12, 3.02], ["Ga", 3.01, 3.07, 0.06], ["Ga", -0.05, 3.08, -3.01], ["Ga", -3.01, 3.08, -0.05], ["Ga", 0.06, 3.07, 3.02]], "-1": [["Sb", 1.43, 1.47, 1.43], ["Sb", -1.42, 1.48, -1.42], ["Sb", -1.45, -1.44, 1.47], ["Sb", 1.47, -1.44, -1.45], ["Ga", -3.0, 0.11, -3.01], ["Ga", -3.03, -2.99, 0.06], ["Ga", 0.06, -2.99, -3.03], ["Ga", -0.04, -2.99, 3.05], ["Ga", 3.05, -2.99, -0.03], ["Ga", 3.02, 0.11, 3.02], ["Ga", 3.03, 0.03, -3.02], ["Ga", -3.02, 0.03, 3.03], ["Ga", -0.04, 3.07, -3.01], ["Ga", 0.05, 3.07, 3.02], ["Ga", -3.01, 3.07, -0.04], ["Ga", 3.02, 3.06, 0.05]], "-2": [["Sb", 1.41, 1.47, 1.41], ["Sb", -1.41, 1.48, -1.41], ["Sb", -1.45, -1.39, 1.47], ["Sb", 1.47, -1.39, -1.45], ["Ga", -3.01, -2.98, 0.07], ["Ga", 0.08, -2.98, -3.01], ["Ga", -3.0, 0.11, -3.0], ["Ga", 3.03, -2.97, -0.06], ["Ga", -0.06, -2.97, 3.03], ["Ga", 3.01, 0.11, 3.01], ["Ga", -0.05, 3.05, -3.01], ["Ga", 0.05, 3.05, 3.01], ["Ga", -3.01, 3.05, -0.05], ["Ga", 3.01, 3.05, 0.06], ["Ga", -3.03, -0.01, 3.04], ["Ga", 3.04, -0.01, -3.03]]}}}, "notes": {"on all the methods": ["Charges from 0 to −4 were calculated, in a supercell of 54 atoms whose images lie 12.9 Å apart. There, at one mean-value k-point, away from Γ, VASP relaxed 36 defect structures with PBEsol, and then, with r²SCAN+rVV10, the best at each charge that the defect held. A relaxation stops, often at its first step in the second functional, once it is predicted to gain under 4 meV more in the first or 8 meV in the second (16 after its first step), and that gain is counted. One that runs out of steps may have up to 50 meV left. The size correction (after Kumagai and Oba) uses a static permittivity of 16.3. Across a direct gap of only 0.53 eV that permittivity may be too large, and so the correction too small. Of the structures in PBEsol, 20 began from random distortions, at charges of 0, −1 and −2, and five of these came to no usable end. Where PBEsol left other forms near the best there, the lowest few were relaxed in r²SCAN+rVV10 too. That stage found no clearly lower state that is counted.", "Only the nearest neighbours are listed, so longer bonds may be left out.", "Every value leaves out spin–orbit coupling, which in r²SCAN+rVV10 narrows the host's gap by 0.22 eV (42%).", "The host was relaxed with its symmetry kept. On a coarser k-mesh that both codes took, VASP's gap with the supercell's PAW files differs from our DFT code's in HSE06 by +0.007 eV (+0.8%), and in DD-RSH-CAM by +0.060 eV (+5.9%). The conduction-band bottom is set by our DFT code's gap, so depths below it from VASP's cells would change by as much against VASP's own.", "DD-RSH-CAM's share of exact exchange comes from the electronic permittivity in r²SCAN, and wasn't made self-consistent. Fitted to the screening in the random-phase approximation on r²SCAN's bands, its inverse range is 1.16 Å⁻¹.", "The search can still miss a lower structure. In 91 settled defects of a random sample, twelve further random starting structures at each charge that they held lowered the least energy at some Fermi level by over 0.1 eV in 11, in r²SCAN's first supercell. The median of those falls was 0.4 eV (17% of the gap), and the largest 1.9 eV. Counting unstable charges too, 27 of 424 states fell by over 0.1 eV. This record's values include no such further random structures.", "To scale any error here, 0.1 eV is 11% of this crystal's gap in HSE06. The tests and other runs of ours that the methods' notes cite mostly used earlier builds of the programs."], "on r²SCAN+rVV10": ["Aligned by the mean electrostatic potential, HSE06's valence-band top lies 0.20 eV below r²SCAN+rVV10's, and its conduction-band bottom 0.18 eV above r²SCAN+rVV10's, whose gap is 0.50 eV with the supercell's settings. Unless it is said below, a deep level stays put while those edges move, so its depth changes by that edge's shift.", "With r²SCAN+rVV10, VASP also relaxed the states that are stable or nearly so in a larger supercell, of 128 atoms whose images lie 17.3 Å apart, and corrected them likewise. That changed their energies by +0.12 eV at 0, +0.08 eV at −1 and +0.01 eV at −2. In that cell they and the perfect crystal were last relaxed with four k-points in place of one, which by itself changed their energies by up to 0.01 eV, except that a state with a trapped or a widely spread carrier kept one, and takes that change from a state without it. The results include those changes, while the structures and the relaxation that follows a capture are the first cell's. Any other charge takes the change of the nearest one that was repeated. Counting from the valence-band top, the first cell alone gave (0/−1) at 0.18 eV; (−1/−2) at 0.36 eV.", "At a charge of 0 and −1 the hole has a wide orbital made of the band's own states, so that hole's energy is counted from the valence-band top, and moves with it from r²SCAN to HSE06.", "At a charge of −2, it has 4 Sb at 2.49 Å, where Ga had 4 Sb at 2.64 Å. At a charge of −1, with one unpaired electron and 40% of the atoms' spin on one Cu and three Sb, it has 4 Sb at 2.51 Å, where Ga had 4 Sb at 2.64 Å. At a charge of 0, it has 4 Sb at 2.47 to 2.52 Å, where Ga had 4 Sb at 2.64 Å.", "The following capture's numbers are only for information, and aren't settled, since a carrier has a wide orbital, which so small a cell confines. At a charge of −1 the defect can capture an electron from the conduction-band bottom, which frees 0.59 eV. The atoms then move, by 1.3 amu^½ Å in mass-weighted distance, and give 0.07 eV to phonons, so the emission peaks at 0.52 eV. Of that relaxation, 0.03 eV is the correction for the cell's size, mostly for the ions' polarisation beyond it. The motion and its forces are only those within the cell. They relax too little within the cell for the phonons' energy to be told from noise, but by a classical estimate the band is 0.14 eV wide at half its height at 300 K. As it came, that energy is 23 meV, for a Huang–Rhys factor of 3.0, which is only for information. The two states' parabolas cross 1.0 eV up, which is the classical barrier to capture without light. Any error in HSE06's gap passes into these energies.", "Where Cu has a partly filled d or f shell, its levels are less sure, since r²SCAN misplaces such a shell. No run was made at a positive charge, since the search stops where PBEsol shows no level of the defect's own for more holes, so such a state isn't ruled out.", "With the Fermi level less than 0.09 eV below the conduction-band bottom its energy is below zero, so it would form until it had pushed the Fermi level back.", "The level (0/−1) is probably shallow, since nearly all of its depth is the correction for the cell's size. The charge −1 is stable by only 0.08 eV, which is within this method's error, so it may not be stable at all.", "The chemical potentials rest on energies at 0 K in r²SCAN+rVV10, by our DFT code, of the elements, the host and any competing phases, each relaxed within its symmetry and searched for lower magnetic states in small cells. Those phases were picked from lists of known and predicted crystals by earlier calculations and learned potentials' estimates, so one may have been missed. Unmeasured cells that seem to be only the host with a little of the guest weren't counted.", "The potentials depend on a compound of which our lists have no measured structure. If it isn't really so stable, the defect would usually cost less."], "on HSE06": ["Our DFT code then relaxed the perfect cell and three of the defect's structures in HSE06, on the same lattice but without dispersion forces. The perfect cell's atoms hardly moved. The valence-band top is the perfect cell's highest level, moved by HSE06's step from its k-point to the true top, and the gap of 0.9 eV is HSE06's by our DFT code.", "A carrier is widely spread in the hybrid. In so small a cell such a hole's exchange with itself and the size correction tend to make its level too deep, and it may really be shallow.", "At each structure's end our DFT code searched for a lower electronic state, with the net spin free. The atoms were held in that search, so it can miss a state that is lower only once they have moved. For the states that count it found none more than 0.03 eV lower.", "With r²SCAN+rVV10, VASP also relaxed the states that are stable or nearly so in a larger supercell, of 128 atoms whose images lie 17.3 Å apart, and corrected them likewise. That changed their energies by +0.12 eV at 0, +0.08 eV at −1 and +0.01 eV at −2. In that cell they and the perfect crystal were last relaxed with four k-points in place of one, which by itself changed their energies by up to 0.01 eV, except that a state with a trapped or a widely spread carrier kept one, and takes that change from a state without it. HSE06 wasn't run in that cell, and its energies at those charges are given the same changes. Any other charge takes the change of the nearest one that was repeated.", "As the Fermi level rises through the gap, the defect's charge goes from 0 to −1, then −2. (0/−1) lies 0.15 eV above the valence-band top and 0.73 eV below the conduction-band bottom. (−1/−2) lies 0.33 eV above the valence-band top and 0.55 eV below the conduction-band bottom. No positive state was found to be stable in the gap.", "Counting from the valence-band top, the study from r²SCAN+rVV10's energies, in the same gap, has (0/−1) at 0.14 eV; (−1/−2) at 0.29 eV.", "At a charge of −2, it has 4 Sb at 2.51 Å, where Ga had 4 Sb at 2.64 Å. At a charge of −1, with one unpaired electron and 42% of the atoms' spin on three Sb and one Cu, it has 4 Sb at 2.51 to 2.54 Å, where Ga had 4 Sb at 2.64 Å. At a charge of 0, it has 4 Sb at 2.50 to 2.55 Å, where Ga had 4 Sb at 2.64 Å.", "The defect's own relaxation in HSE06 gained 0.02 eV at 0, 0.01 eV at −1 and 0.02 eV at −2. At a charge of 0 and −1 a carrier has a wide orbital, which in so small a cell gains up to 0.09 eV too much by exchange with itself, so it may be bound that much less.", "The following capture's numbers are only for information, and aren't settled, since a carrier has a wide orbital, which so small a cell confines. At a charge of −1 the defect can capture an electron from the conduction-band bottom, which frees 0.55 eV. The atoms then move, by 1.2 amu^½ Å in mass-weighted distance, and give 0.07 eV to phonons, so the emission peaks at 0.48 eV. They relax too little within the cell for the phonons' energy to be told from noise, but by a classical estimate the band is 0.14 eV wide at half its height at 300 K. As it came, that energy is 23 meV, for a Huang–Rhys factor of 3.0, which is only for information. The two states' parabolas cross 0.82 eV up, which is the classical barrier to capture without light. Any error in HSE06's gap passes into these energies.", "Where Cu has a partly filled d or f shell, its levels are less sure, since its starting structures and spins come from semilocal functionals, and a hybrid too can misplace such a shell. No run was made at a positive charge, since the search stops where PBEsol shows no level of the defect's own for more holes, so such a state isn't ruled out.", "The charge −1 is stable by only 0.09 eV, which is within this method's error, so it may not be stable at all."], "on DD-RSH-CAM": ["Our DFT code then relaxed the perfect cell and three of the defect's structures in DD-RSH-CAM, on the same lattice but without dispersion forces. The perfect cell's atoms hardly moved. The valence-band top is the perfect cell's highest level, moved by DD-RSH-CAM's step from its k-point to the true top, and the gap of 1.0 eV is DD-RSH-CAM's by our DFT code. DD-RSH-CAM's share of exact exchange falls from 100% at short range to 7% at long range, which is the inverse of the crystal's electronic permittivity, and is half way between at 0.4 Å.", "A carrier is widely spread in the hybrid. In so small a cell such a hole's exchange with itself and the size correction tend to make its level too deep, and it may really be shallow.", "At each structure's end our DFT code searched for a lower electronic state, with the net spin free. The atoms were held in that search, so it can miss a state that is lower only once they have moved. For the states that count it found none more than 0.03 eV lower.", "With r²SCAN+rVV10, VASP also relaxed the states that are stable or nearly so in a larger supercell, of 128 atoms whose images lie 17.3 Å apart, and corrected them likewise. That changed their energies by +0.12 eV at 0, +0.08 eV at −1 and +0.01 eV at −2. In that cell they and the perfect crystal were last relaxed with four k-points in place of one, which by itself changed their energies by up to 0.01 eV, except that a state with a trapped or a widely spread carrier kept one, and takes that change from a state without it. DD-RSH-CAM wasn't run in that cell, and its energies at those charges are given the same changes. Any other charge takes the change of the nearest one that was repeated.", "As the Fermi level rises through the gap, the defect's charge goes from 0 to −1, then −2. (0/−1) lies 0.19 eV above the valence-band top and 0.82 eV below the conduction-band bottom. (−1/−2) lies 0.36 eV above the valence-band top and 0.65 eV below the conduction-band bottom. No positive state was found to be stable in the gap.", "Counting from the valence-band top, the study from r²SCAN+rVV10's energies, in HSE06's gap of 0.9 eV, has (0/−1) at 0.14 eV; (−1/−2) at 0.29 eV. That puts (0/−1) 0.74 eV and (−1/−2) 0.59 eV below HSE06's conduction-band bottom.", "At a charge of −2, it has 4 Sb at 2.52 Å, where Ga had 4 Sb at 2.64 Å. At a charge of −1, with one unpaired electron and 38% of the atoms' spin on three Sb and one Cu, it has 4 Sb at 2.51 to 2.54 Å, where Ga had 4 Sb at 2.64 Å. At a charge of 0, it has 4 Sb at 2.50 to 2.55 Å, where Ga had 4 Sb at 2.64 Å.", "The defect's own relaxation in DD-RSH-CAM gained 0.03 eV at 0, 0.01 eV at −1 and 0.03 eV at −2. At a charge of 0 and −1 a carrier has a wide orbital, which in so small a cell gains up to 0.11 eV too much by exchange with itself, so it may be bound that much less.", "The following capture's numbers are only for information, and aren't settled, since a carrier has a wide orbital, which so small a cell confines. At a charge of −1 the defect can capture an electron from the conduction-band bottom, which frees 0.65 eV. The atoms then move, by 1.2 amu^½ Å in mass-weighted distance, and give 0.06 eV to phonons, so the emission peaks at 0.59 eV. They relax too little within the cell for the phonons' energy to be told from noise, but by a classical estimate the band is 0.13 eV wide at half its height at 300 K. As it came, that energy is 23 meV, for a Huang–Rhys factor of 2.6, which is only for information. The two states' parabolas cross 1.5 eV up, which is the classical barrier to capture without light. Any error in DD-RSH-CAM's gap passes into these energies.", "Where Cu has a partly filled d or f shell, its levels are less sure, since its starting structures and spins come from semilocal functionals, and a hybrid too can misplace such a shell. No run was made at a positive charge, since the search stops where PBEsol shows no level of the defect's own for more holes, so such a state isn't ruled out.", "The charge −1 is stable by only 0.08 eV, which is within this method's error, so it may not be stable at all."]}, "run_times": ["HSE06 single point, with a search for lower states, in our DFT code, 2 runs (54 atoms): 125 to 275 s each on 8 vCPUs (AMD EPYC).", "HSE06 relaxation, with a search for lower states, in our DFT code, 4 runs (54 atoms): 132 to 1,212 s each on 8 vCPUs (AMD EPYC, Intel Xeon).", "HSE06 band edges of the host in our DFT code (2 atoms): 5 s on 16 vCPUs (AMD EPYC).", "DD-RSH-CAM single point, with a search for lower states, in our DFT code, 2 runs (54 atoms): 266 to 374 s each on 8 vCPUs (AMD EPYC).", "DD-RSH-CAM relaxation, with a search for lower states, in our DFT code, 4 runs (54 atoms): 316 to 1,161 s each on 8 vCPUs (AMD EPYC, Intel Xeon).", "DD-RSH-CAM band edges of the host in our DFT code (2 atoms): 7 s on 16 vCPUs (AMD EPYC).", "HSE06 single point of a reference in our DFT code, 2 runs (1 to 4 atoms): 14 to 24 s each on 8 vCPUs (AMD EPYC).", "r²SCAN+rVV10 single point, with a search for lower states, in our DFT code, 4 runs (54 atoms): 52 to 173 s each on 8 vCPUs (AMD EPYC).", "r²SCAN+rVV10 single point of a reference in our DFT code, 2 runs (1 to 4 atoms): 3 to 4 s each on 8 vCPUs (AMD EPYC)."]}